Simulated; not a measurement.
{"material": "amorphous Be₀.₈Al₀.₂O₁.₁ on monolayer MoS₂", "family": "amorphous insulators on monolayer channels", "design": {"channel": "MoS2", "host": "Be", "guest": "Al", "share": 0.2, "nitrogen": 0}, "what": "one cell of amorphous Be₀.₈Al₀.₂O₁.₁", "formula": "Al14Be56O77", "method": "Quenched from the melt with the learned potential PET-MAD, which also gave the vibrations, and relaxed with its cell in r²SCAN (our DFT code). The gap with vibrations is from one snapshot, so its difference from the gap at rest is noisy. A gap is at Γ. It passes over one filled level for every 20 anions, and up to as many empty ones that are spread over fewer than ten atoms. The optical permittivity is from r²SCAN in VASP.", "check_against_measurements": {"summary": "This method failed its check, against 20 barriers for holes by photoemission on MoS₂ and WS₂ of one or more layers. A change of insulator was 1.31 eV off (root mean square), where 0.5 was allowed and predicting no change gives 1.28. The values were 1.0 eV off, and the worst, one each of TiO₂ and ZnO, 2.5 eV. Three changes of channel on silica were 0.95 eV off, against 0.57. Six conduction edges by internal photoemission were from 0.4 eV too low to 1.4 eV too high. These figures are from before hydrogen was tethered to the anions in the melt. The channel's gap, which the barrier for electrons subtracts, is unchecked, as are the density, the permittivity and the bonds.", "properties": {}}, "caveats": ["By our own rule, a cell is partly crystallised if its cations' strongest Bragg peak is over half a perfect crystal's. Glassy ones have 0.15 to 0.4 of it, and some lie between.", "The hybrid's gaps of these glasses can miss those of real films by about 2 eV either way. Silica's is 9.9 eV against a measured 8.9 (Afanas'ev and Stesmans, 2000)."], "quench_ps": 15.3, "partly_crystallised": false, "density_g_cm3": 2.469, "optical_permittivity_zz": 2.599, "gap_ev": {"r2scan": 4.972, "hse06": 6.101, "dielectric_dependent_pbe0": 8.196, "dielectric_dependent_pbe0_with_vibrations": 8.062}, "cations": {"Al": {"anions_around": 4.071, "median_bond_angstrom": 1.775}, "Be": {"anions_around": 3.571, "median_bond_angstrom": 1.608}}, "largest_force_left_ev_angstrom": 0.027, "structure_from_learned_potential": {"lattice_angstrom": [[11.256, 0.0, 0.0], [0.0, 11.256, 0.0], [0.0, 0.0, 11.256]], "sites_fractional": [["O", 0.4924, 0.3498, 0.6011], ["O", 0.3226, 0.6363, 0.971], ["Be", 0.583, 0.9697, 0.9394], ["O", 0.6773, 0.4366, 0.7779], ["O", 0.1777, 0.8203, 0.5232], ["O", 0.9132, 0.3439, 0.8582], ["Al", 0.9807, 0.2794, 0.505], ["Be", 0.0973, 0.0839, 0.3414], ["Be", 0.0447, 0.7977, 0.5858], ["Be", 0.4745, 0.0448, 0.5205], ["Be", 0.0974, 0.3786, 0.0759], ["O", 0.5138, 0.6469, 0.7743], ["O", 0.0321, 0.0577, 0.2269], ["O", 0.1055, 0.2985, 0.9452], ["Be", 0.3827, 0.7008, 0.7045], ["Be", 0.4505, 0.1683, 0.3004], ["O", 0.024, 0.9034, 0.692], ["O", 0.7131, 0.2756, 0.9743], ["Be", 0.1644, 0.2376, 0.8422], ["Be", 0.4741, 0.2428, 0.1258], ["O", 0.2843, 0.2464, 0.7813], ["O", 0.9186, 0.6643, 0.1694], ["O", 0.3888, 0.4417, 0.8427], ["Be", 0.794, 0.1308, 0.6375], ["Al", 0.6223, 0.3238, 0.6804], ["O", 0.7518, 0.0155, 0.6993], ["O", 0.0479, 0.6548, 0.6354], ["O", 0.6098, 0.0203, 0.517], ["O", 0.0178, 0.4865, 0.019], ["Al", 0.9487, 0.1684, 0.1511], ["Al", 0.2696, 0.4705, 0.7373], ["O", 0.4831, 0.1683, 0.438], ["Al", 0.274, 0.5684, 0.1028], ["O", 0.7039, 0.2247, 0.5944], ["O", 0.762, 0.8124, 0.2848], ["O", 0.4757, 0.2412, 0.9923], ["Be", 0.1249, 0.6399, 0.7541], ["O", 0.7365, 0.6526, 0.8518], ["O", 0.2899, 0.2548, 0.512], ["Be", 0.5319, 0.5846, 0.1549], ["O", 0.2311, 0.6392, 0.3854], ["Al", 0.0374, 0.0587, 0.6671], ["Be", 0.9802, 0.2245, 0.9035], ["O", 0.2699, 0.628, 0.7513], ["Be", 0.421, 0.2357, 0.5463], ["Be", 0.9325, 0.9659, 0.9937], ["O", 0.8853, 0.4433, 0.5963], ["O", 0.6902, 0.6103, 0.6144], ["Be", 0.1405, 0.0311, 0.8734], ["O", 0.3302, 0.8056, 0.2687], ["O", 0.0664, 0.9489, 0.9448], ["Be", 0.6654, 0.7415, 0.5932], ["Be", 0.6089, 0.1987, 0.9285], ["Be", 0.2913, 0.1093, 0.7095], ["O", 0.9308, 0.1572, 0.6061], ["Be", 0.6911, 0.1643, 0.2396], ["O", 0.3885, 0.2733, 0.2265], ["O", 0.1894, 0.0644, 0.6055], ["Al", 0.0246, 0.4967, 0.6284], ["Be", 0.9597, 0.3856, 0.2752], ["O", 0.115, 0.732, 0.8555], ["O", 0.9753, 0.8439, 0.4663], ["O", 0.6891, 0.068, 0.9337], ["O", 0.3019, 0.4685, 0.586], ["O", 0.3801, 0.9394, 0.4892], ["Be", 0.9081, 0.5732, 0.2942], ["O", 0.5509, 0.9312, 0.0732], ["Be", 0.6793, 0.9358, 0.5978], ["Al", 0.4525, 0.5776, 0.9017], ["O", 0.6147, 0.4911, 0.2217], ["Be", 0.0948, 0.8594, 0.4031], ["Be", 0.5412, 0.795, 0.7761], ["Be", 0.045, 0.7108, 0.1808], ["Be", 0.4478, 0.734, 0.2803], ["Be", 0.2627, 0.7172, 0.8686], ["O", 0.0828, 0.8203, 0.2659], ["O", 0.1867, 0.9853, 0.3851], ["Be", 0.2389, 0.9482, 0.5266], ["O", 0.7747, 0.5063, 0.0236], ["O", 0.5286, 0.7727, 0.3963], ["Be", 0.0126, 0.925, 0.1992], ["Be", 0.5085, 0.0259, 0.1603], ["Be", 0.732, 0.4711, 0.1575], ["O", 0.2526, 0.4267, 0.3511], ["Al", 0.4164, 0.2896, 0.8592], ["Be", 0.7622, 0.3127, 0.3999], ["Be", 0.2619, 0.7094, 0.5023], ["O", 0.0231, 0.3022, 0.1741], ["Be", 0.6315, 0.7758, 0.3066], ["O", 0.9231, 0.1268, 0.9926], ["Be", 0.4708, 0.8081, 0.5224], ["O", 0.7524, 0.8276, 0.5397], ["Be", 0.6953, 0.6192, 0.9833], ["Be", 0.8286, 0.7842, 0.151], ["Al", 0.7819, 0.528, 0.517], ["Be", 0.7435, 0.9701, 0.8291], ["Be", 0.7492, 0.7831, 0.9043], ["O", 0.166, 0.6585, 0.1608], ["O", 0.0962, 0.3834, 0.5448], ["O", 0.0282, 0.5063, 0.3225], ["Al", 0.7729, 0.3976, 0.9018], ["O", 0.0691, 0.1383, 0.8052], ["Be", 0.5071, 0.101, 0.7502], ["O", 0.553, 0.2278, 0.7926], ["O", 0.9148, 0.8941, 0.1133], ["O", 0.8608, 0.8835, 0.8839], ["O", 0.4686, 0.5016, 0.4164], ["O", 0.1068, 0.4789, 0.772], ["O", 0.3741, 0.809, 0.8101], ["Be", 0.9087, 0.5319, 0.091], ["Al", 0.3326, 0.9417, 0.3362], ["Be", 0.3561, 0.5315, 0.3427], ["O", 0.4204, 0.1107, 0.6444], ["Be", 0.3697, 0.942, 0.8331], ["Be", 0.2147, 0.7315, 0.2689], ["Be", 0.5889, 0.4711, 0.3569], ["O", 0.2317, 0.4183, 0.1158], ["Al", 0.0119, 0.8467, 0.8388], ["Be", 0.1953, 0.1658, 0.5071], ["O", 0.3934, 0.5817, 0.2121], ["O", 0.8536, 0.463, 0.2146], ["O", 0.701, 0.1979, 0.367], ["Be", 0.154, 0.526, 0.3507], ["O", 0.2602, 0.0199, 0.8177], ["Be", 0.6301, 0.1516, 0.4743], ["O", 0.8454, 0.6274, 0.4115], ["O", 0.5649, 0.1526, 0.1856], ["O", 0.7277, 0.7539, 0.0472], ["O", 0.3786, 0.7145, 0.5686], ["O", 0.5591, 0.7282, 0.1938], ["O", 0.4048, 0.0393, 0.2493], ["Be", 0.6662, 0.5837, 0.7521], ["O", 0.4819, 0.0163, 0.8508], ["O", 0.5575, 0.5807, 0.0131], ["Be", 0.2326, 0.3794, 0.4978], ["O", 0.6938, 0.428, 0.4351], ["Be", 0.6076, 0.809, 0.0942], ["Be", 0.2854, 0.3597, 0.2301], ["O", 0.639, 0.8619, 0.8578], ["O", 0.5645, 0.8274, 0.6388], ["O", 0.0842, 0.1799, 0.4321], ["O", 0.8971, 0.3142, 0.3821], ["O", 0.7949, 0.1536, 0.1584], ["Al", 0.8388, 0.7854, 0.4214], ["Be", 0.4324, 0.4554, 0.5388], ["Be", 0.776, 0.153, 0.0161], ["Be", 0.0284, 0.421, 0.8963]]}, "structure_after_r2scan": {"lattice_angstrom": [[11.332, -0.032, -0.026], [-0.032, 11.216, -0.105], [-0.026, -0.105, 11.188]], "sites_fractional": [["O", 0.4937, 0.3504, 0.6036], ["O", 0.3156, 0.6412, 0.9787], ["Be", 0.5843, 0.9667, 0.9352], ["O", 0.6876, 0.4328, 0.7767], ["O", 0.1771, 0.8227, 0.5213], ["O", 0.9134, 0.3385, 0.8585], ["Al", 0.9855, 0.2712, 0.4989], ["Be", 0.1048, 0.0817, 0.3335], ["Be", 0.0469, 0.7951, 0.5854], ["Be", 0.4757, 0.045, 0.5201], ["Be", 0.0972, 0.3759, 0.076], ["O", 0.4873, 0.685, 0.7893], ["O", 0.0376, 0.056, 0.2197], ["O", 0.1055, 0.2955, 0.9464], ["Be", 0.3616, 0.7213, 0.7219], ["Be", 0.4511, 0.1673, 0.3009], ["O", 0.0273, 0.9014, 0.6925], ["O", 0.7122, 0.2764, 0.9789], ["Be", 0.1669, 0.2391, 0.8414], ["Be", 0.4739, 0.2433, 0.1249], ["O", 0.2813, 0.271, 0.7747], ["O", 0.9194, 0.663, 0.1702], ["O", 0.3967, 0.4529, 0.8414], ["Be", 0.7969, 0.1303, 0.634], ["Al", 0.6234, 0.3208, 0.6802], ["O", 0.7571, 0.0161, 0.6974], ["O", 0.0508, 0.6537, 0.6331], ["O", 0.6099, 0.0202, 0.5175], ["O", 0.0175, 0.4837, 0.0201], ["Al", 0.9501, 0.1661, 0.1502], ["Al", 0.2688, 0.4665, 0.7394], ["O", 0.4852, 0.1686, 0.4385], ["Al", 0.274, 0.5644, 0.1055], ["O", 0.7062, 0.2237, 0.5929], ["O", 0.7605, 0.8119, 0.284], ["O", 0.4736, 0.2456, 0.9904], ["Be", 0.1185, 0.633, 0.7587], ["O", 0.7413, 0.6526, 0.8492], ["O", 0.2906, 0.2529, 0.5094], ["Be", 0.533, 0.5832, 0.1533], ["O", 0.2346, 0.6376, 0.3903], ["Al", 0.0373, 0.0561, 0.6642], ["Be", 0.9812, 0.2212, 0.9013], ["O", 0.2601, 0.6252, 0.7586], ["Be", 0.4209, 0.2364, 0.5465], ["Be", 0.9356, 0.9661, 0.9934], ["O", 0.8816, 0.452, 0.6006], ["O", 0.6909, 0.6092, 0.6134], ["Be", 0.1401, 0.039, 0.875], ["O", 0.3316, 0.8022, 0.2675], ["O", 0.0703, 0.9511, 0.9434], ["Be", 0.6666, 0.7401, 0.5869], ["Be", 0.6073, 0.2004, 0.93], ["Be", 0.2905, 0.1212, 0.7075], ["O", 0.9328, 0.1529, 0.599], ["Be", 0.6916, 0.1633, 0.2359], ["O", 0.3888, 0.2707, 0.2275], ["O", 0.19, 0.0654, 0.6061], ["Al", 0.0239, 0.4954, 0.6259], ["Be", 0.9588, 0.3848, 0.2755], ["O", 0.0947, 0.7189, 0.8659], ["O", 0.9765, 0.8437, 0.4647], ["O", 0.6861, 0.07, 0.9317], ["O", 0.3022, 0.4678, 0.5864], ["O", 0.3817, 0.9402, 0.4888], ["Be", 0.9077, 0.572, 0.2935], ["O", 0.5527, 0.928, 0.0689], ["Be", 0.681, 0.9355, 0.5958], ["Al", 0.446, 0.5936, 0.9047], ["O", 0.6137, 0.4888, 0.2192], ["Be", 0.0955, 0.8598, 0.4027], ["Be", 0.5625, 0.7966, 0.7695], ["Be", 0.0468, 0.7055, 0.1838], ["Be", 0.447, 0.7278, 0.2797], ["Be", 0.2414, 0.7194, 0.8791], ["O", 0.0855, 0.8194, 0.2647], ["O", 0.192, 0.9864, 0.3824], ["Be", 0.2424, 0.9484, 0.5274], ["O", 0.7745, 0.5076, 0.0225], ["O", 0.528, 0.7648, 0.4001], ["Be", 0.0171, 0.9221, 0.1954], ["Be", 0.5112, 0.0243, 0.1568], ["Be", 0.7314, 0.4683, 0.156], ["O", 0.2509, 0.425, 0.3502], ["Al", 0.4185, 0.3001, 0.8574], ["Be", 0.7627, 0.3097, 0.4005], ["Be", 0.2598, 0.7098, 0.51], ["O", 0.0234, 0.3012, 0.1751], ["Be", 0.6304, 0.7741, 0.3089], ["O", 0.9223, 0.1247, 0.9903], ["Be", 0.4696, 0.8049, 0.5265], ["O", 0.7546, 0.8267, 0.5376], ["Be", 0.6953, 0.6191, 0.981], ["Be", 0.8293, 0.784, 0.1507], ["Al", 0.7827, 0.5277, 0.5124], ["Be", 0.7479, 0.972, 0.8275], ["Be", 0.7563, 0.7848, 0.9048], ["O", 0.165, 0.6475, 0.1706], ["O", 0.0945, 0.3802, 0.5428], ["O", 0.0267, 0.5066, 0.325], ["Al", 0.7766, 0.3929, 0.9048], ["O", 0.0665, 0.1398, 0.8016], ["Be", 0.5037, 0.0977, 0.7517], ["O", 0.5526, 0.2268, 0.7933], ["O", 0.9166, 0.892, 0.112], ["O", 0.8643, 0.8858, 0.8837], ["O", 0.4686, 0.4986, 0.4183], ["O", 0.1019, 0.4751, 0.7714], ["O", 0.3119, 0.8254, 0.8188], ["Be", 0.9091, 0.5306, 0.0903], ["Al", 0.336, 0.9398, 0.3346], ["Be", 0.3559, 0.5297, 0.3463], ["O", 0.4184, 0.1142, 0.6454], ["Be", 0.3543, 0.9502, 0.841], ["Be", 0.2179, 0.7266, 0.2738], ["Be", 0.5872, 0.4681, 0.3556], ["O", 0.2331, 0.4135, 0.1147], ["Al", 0.0129, 0.845, 0.839], ["Be", 0.1976, 0.1616, 0.5027], ["O", 0.395, 0.5801, 0.2147], ["O", 0.8526, 0.4602, 0.2134], ["O", 0.7011, 0.194, 0.3653], ["Be", 0.1534, 0.5255, 0.3502], ["O", 0.2646, 0.0539, 0.8314], ["Be", 0.6309, 0.1504, 0.4734], ["O", 0.8429, 0.6275, 0.4084], ["O", 0.5664, 0.1531, 0.1796], ["O", 0.7288, 0.7539, 0.046], ["O", 0.3723, 0.7243, 0.5815], ["O", 0.5591, 0.7283, 0.1939], ["O", 0.4109, 0.0357, 0.2488], ["Be", 0.7051, 0.5708, 0.7456], ["O", 0.4814, 0.0024, 0.8432], ["O", 0.5575, 0.5847, 0.0108], ["Be", 0.2321, 0.3781, 0.4974], ["O", 0.6933, 0.4258, 0.432], ["Be", 0.6084, 0.8062, 0.0932], ["Be", 0.2846, 0.3558, 0.2299], ["O", 0.6506, 0.8635, 0.8548], ["O", 0.5705, 0.8293, 0.6356], ["O", 0.0887, 0.1775, 0.4252], ["O", 0.8967, 0.3124, 0.3826], ["O", 0.797, 0.1517, 0.158], ["Al", 0.8406, 0.786, 0.4187], ["Be", 0.4322, 0.4556, 0.5422], ["Be", 0.7754, 0.1523, 0.0156], ["Be", 0.0283, 0.4187, 0.8949]]}, "run_times": ["r²SCAN and HSE06 on the channel in our DFT code, 2 runs (3 to 12 atoms): 8 to 30 s each on 16 vCPUs (AMD EPYC, Intel Xeon).", "melt, quench and vibrations of the glass with PET-MAD, 6 runs (147 atoms): 2,526 to 6,368 s each on 4 vCPUs (AMD EPYC).", "r²SCAN relaxation of the glass in our DFT code, 6 runs (147 atoms): 114 to 233 s each on 16 vCPUs (AMD EPYC).", "levels of the glass in our DFT code, once with HSE06 and twice with dielectric-dependent PBE0, 6 runs (147 atoms): 139 to 283 s each on 16 vCPUs (AMD EPYC, Intel Xeon).", "melt and quench of the film with PET-MAD, 16 runs (180 atoms): 2,249 to 5,730 s each on 4 vCPUs (AMD EPYC, Intel Xeon).", "relaxation of the sheet on the film with PET-MAD and D3, 16 runs (216 atoms): 363 to 1,248 s each on 4 vCPUs (AMD EPYC).", "r²SCAN+rVV10 relaxation of the stack in our DFT code, 16 runs (216 atoms): 49 to 238 s each on 16 vCPUs (AMD EPYC, Intel Xeon)."]}